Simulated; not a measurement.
{"formula": "ZnTi(SO4)3", "space_group": "R3c", "property": "Seebeck coefficient against doping and temperature", "of": {"carriers": "electrons"}, "method": {"name": "Boltzmann equation at a constant relaxation time, on r²SCAN's bands with spin–orbit coupling", "program": "The DFT code and BoltzTraP2 26.3.1", "known_error": "In our only tests with gaps over 1 eV in r²SCAN, on three oxides and TiCoSb, whose gaps reach 2.2 eV, it fell short of all 14 measured coefficients, typically by a third."}, "notes": ["BoltzTraP2 interpolated the bands from 16 k-points that symmetry leaves distinct, and misses further points near the edges by about 2 meV.", "Each mass is that of one parabolic band with as many electrons and the same conductivity or Seebeck coefficient.", "The values without an axis are for grains of all orientations side by side.", "While one sign of carrier conducts, the coefficient depends on how the relaxation time changes with energy, and not on its length. The second set of values has scattering in proportion to the density of states, which in doped crystals missed measurements by more, nearly always falling short, and sometimes had the wrong sign.", "Doping only moves the Fermi level in the static crystal's bands, which is crude at 10²¹ per cm³. Phonon drag and polarons are left out, and whether the crystal can be so doped or so heated isn't calculated.", "The remaining notes are on the crystal's structure and ground state.", "The gap in r²SCAN is typically 20 to 30% too narrow, by our tests."], "caution": "Some of these results are doubtful; see the notes after them.", "values": {"net_doping_per_cm3": [1e+18, 1e+19, 1e+20, 1e+21], "seebeck_coefficient_microvolt_per_K": {"300 K": [-731, -533, -334, -135], "600 K": [-780, -582, -383, -183], "900 K": [-809, -611, -412, -212]}, "seebeck_coefficient_with_scattering_by_density_of_states_microvolt_per_K": {"300 K": [-692, -494, -297, -108], "600 K": [-759, -561, -362, -163], "900 K": [-794, -595, -396, -196]}, "seebeck_coefficient_by_axis_microvolt_per_K": {"a": {"300 K": [-729, -531, -332, -134], "600 K": [-779, -581, -382, -182], "900 K": [-808, -610, -411, -211]}, "c": {"300 K": [-735, -536, -338, -138], "600 K": [-782, -584, -385, -184], "900 K": [-811, -613, -414, -214]}}, "conductivity_over_relaxation_time_1e18_per_ohm_m_s": {"300 K": [0.0049, 0.049, 0.48, 3.9], "600 K": [0.0024, 0.024, 0.24, 2.1], "900 K": [0.0014, 0.014, 0.14, 1.3]}, "conductivity_over_relaxation_time_by_axis_1e18_per_ohm_m_s": {"a": {"300 K": [0.0047, 0.046, 0.46, 3.7], "600 K": [0.0023, 0.023, 0.22, 1.9], "900 K": [0.0013, 0.013, 0.13, 1.2]}, "c": {"300 K": [0.0053, 0.053, 0.52, 4.3], "600 K": [0.0026, 0.026, 0.26, 2.3], "900 K": [0.0016, 0.016, 0.16, 1.4]}}, "fermi_level_above_the_conduction_band_bottom_eV": {"300 K": [-0.17, -0.11, -0.05, 0.02], "600 K": [-0.4, -0.28, -0.16, -0.04], "900 K": [-0.65, -0.47, -0.29, -0.1]}, "conductivity_mass_in_electron_masses": {"300 K": [5.8, 5.8, 5.9, 7.2], "600 K": [12, 12, 12, 14], "900 K": [20, 20, 20, 22]}, "seebeck_mass_in_electron_masses": {"300 K": [6.3, 6.3, 6.2, 5.3], "600 K": [4.6, 4.6, 4.6, 4.1], "900 K": [3.8, 3.8, 3.8, 3.5]}, "highest_power_factor_over_relaxation_time_1e10_W_per_m_K2_s": {"300 K": 8.4, "600 K": 6.9, "900 K": 5.7}, "doping_at_that_power_factor_per_cm3": {"300 K": 5e+20, "600 K": 8e+20, "900 K": 1e+21}, "seebeck_coefficient_at_that_power_factor_microvolt_per_K": {"300 K": -195, "600 K": -203, "900 K": -212}, "gap_of_these_bands_eV": 2.86}, "structure": {"cell": {"a": 8.233, "c": 23.544}, "sites": [["Zn", "6a", 0, 0, 0.0058], ["Ti", "6a", 0, 0, 0.2018], ["S", "18b", -0.0035, 0.2861, 0.1033], ["O", "18b", 0.0785, 0.2272, 0.0591], ["O", "18b", 0.0653, 0.2146, 0.7492], ["O", "18b", 0.1208, 0.4772, 0.1209], ["O", "18b", 0.1785, 0.4498, 0.8199]], "relaxed_in": "r²SCAN", "starting_structure": "a calculated one from the Materials Project"}, "ground_state": {"method": "r²SCAN", "program": "dft", "energy_above_hull_meV_per_atom": 0, "magnetic_order": "none"}, "notes_on_the_results": {"notes": ["The electrons are so heavy that they may hop rather than move in bands, which the calculation assumes.", "The bands have a gap of 2.86 eV, against a gap of 2.86 eV without spin–orbit coupling.", "Within 0.3 eV of their bottom, the conduction bands have minima at the zone-boundary point k = (0, 0.5, 1) (3 valleys), at Γ (one valley, 0.03 eV higher), at Γ (one valley, 0.08 eV higher), at the zone-boundary point k = (0.5, 0, 0.5) (one valley, 0.19 eV higher) and further off at other points. Here k is in the reciprocal axes of the conventional cell. Valleys with a barrier of under 15 meV between them count as one.", "The highest power factor is sought among the dopings of 10¹⁷ to 10²¹ per cm³ that give the coefficient the carriers' own sign, and leave the Fermi level within 0.5 eV of the gap. At 900 K it is still rising at one of those limits.", "The remaining notes are on the crystal's structure and ground state.", "The crystal's relaxation moved far from the starting structure."]}, "run_times": {"this_property": ["r²SCAN+SOC single point with band energies, 2 runs (34 atoms, 25 k-points): 75 s (bands at 16 k-points) and 1.8 min (bands at 36 k-points) on 16 vCPUs (Intel Xeon).", "BoltzTraP2, band interpolation and Boltzmann transport (34 atoms, 46 bands, 16 irreducible k-points): 7 s on 4 vCPUs (AMD EPYC).", "BoltzTraP2, band interpolation and search for valleys (34 atoms, 46 bands, 16 irreducible k-points): 4 s on 4 vCPUs (AMD EPYC).", "Together these used 49 vCPU-minutes."]}}